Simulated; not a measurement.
{"property": "formation energy and charge levels of a defect in a 2D semiconductor or insulator", "host": "monolayer WS₂ (2H)", "formula": "WS2", "defect": "an interstitial of Ag inside the layer", "symbol": "Ag_i", "series": ["Interstitials in monolayer WS₂, with what is put in changing", "Monolayers with Ag as an interstitial, with the host changing"], "method": "Plane-wave PAW DFT, on a free-standing monolayer that repeats only in its plane, with no symmetry and no vibrations. r²SCAN+rVV10 made 9 rough relaxations in a cell of 48 sites at one k-point, from different sites, and from the lowest neutral shapes among 120 relaxations in a learned potential. The search had no starts from the learned potential PET-MAD. In 3,051 other cases its starts gave a neutral form over 0.1 eV (4% of a typical gap) below the other first starts' in 1.0%, and such a form of another defect in 2.4%. That test covered only neutral states.", "no_result": "No interstitial was found, since from every start the neutral atom came out of the layer or displaced another. In the lowest of their ends: One Ag lies 2.10 Å beyond the sheet's outer plane of atoms, in a hollow, with 3 S at 2.76 (×2) and 2.81 Å.", "run_times": ["r²SCAN+rVV10 single point (48 atoms): 13 s on 4 vCPUs (AMD EPYC).", "r²SCAN+rVV10 rough relaxations of the search, up to eight in turn, in the DFT code, 2 runs (49 atoms): 185 to 1,409 s each on 4 vCPUs (AMD EPYC 9755).", "relaxations with a learned potential, and not DFT (49 atoms): 7 s on one shared H100."]}